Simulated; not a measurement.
{"formula": "PdPtZn3", "space_group": "Cmcm", "property": "orbital make-up of the electronic states", "method": {"name": "r²SCAN, with Löwdin's projections of the states", "program": "our DFT code", "known_error": "In our tests on 61 crystals, our DFT code and VASP agreed within 0.05 eV on a centre and 1 point on a share nine times in ten, but another choice of orbitals often changes a share by 10 to 60% of itself, and typically moves a centre by 0.1 eV, or by 0.3 for an early metal's d and 0.7 for a metal's p."}, "notes": ["Our DFT code projects the states on free atoms' orbitals, made orthogonal by Löwdin's method, and our own script averages over energy, so counts and shares are approximate.", "A shell's centre is the mean energy of the middle 80% of its filled states, over all its element's atoms, and its marks are the means around their 10% and 90% points. Its count includes its share of the bonds, so a formally empty shell has one too.", "In our tests against measurement (in arXiv:1505.05245 and arXiv:2007.11150), r²SCAN put the d states of Zn and Cd 1.6 to 3.2 eV too high.", "Energies are from the Fermi level, and states are counted down to −12 eV, or −17 for Zn 3d. A shell may have gaps between its marks, so its centre is a mean and needn't be a level. Weight in a distant band can pull a mark far out, and the centre too.", "Densities of states are of both spins, and are converged to about 5%, except beside narrow peaks and in dips. Those at the Fermi level are averaged over about 0.1 eV, so beside a steep edge they take in its tail.", "These states are calculated without spin–orbit coupling, which would split Pt 5d."], "caution": "Some of these results are doubtful; see the notes after them.", "structure": {"cell": {"a": 4.409, "b": 14.429, "c": 4.404}, "sites": [["Pd", "4c", 0, 0.1477, 0.25], ["Pt", "4c", 0, 0.3535, 0.25], ["Zn", "4c", 0, 0.5493, 0.25], ["Zn", "4c", 0, 0.75, 0.25], ["Zn", "4c", 0, 0.9505, 0.25]], "relaxed_in": "r²SCAN", "starting_structure": "a calculated one from the Alexandria database"}, "values": {"filled_shells": {"Pd 4d": {"electrons_per_atom": 9.6, "centre_eV": -3.27, "lower_mark_eV": -5.6, "upper_mark_eV": -1.9}, "Pt 5d": {"electrons_per_atom": 9.4, "centre_eV": -3.45, "lower_mark_eV": -6.0, "upper_mark_eV": -1.9}, "Zn 3d": {"electrons_per_atom": 10.0, "centre_eV": -7.59, "lower_mark_eV": -8.2, "upper_mark_eV": -6.8}}, "states_at_the_fermi_level_per_eV_per_atom": 0.3, "mean_states_per_eV_per_atom_in_ranges_from_the_fermi_level": {"−1.5 to 0 eV": 0.31, "−0.3 to 0 eV": 0.32, "0 to 0.3 eV": 0.28, "0 to 1.5 eV": 0.26}, "shares_at_the_fermi_level_percent": {"Pt 5d": 17, "Pd 4d": 14, "Zn 3d": 2, "the rest": 67}, "states_at_the_fermi_level_per_eV_per_atom_of_its_element": {"Pd 4d": 0.22, "Pt 5d": 0.26, "Zn 3d": 0.007}}, "ground_state": {"method": "r²SCAN", "program": "our DFT code", "energy_above_hull_meV_per_atom": 42, "magnetic_order": "none"}, "notes_on_the_results": {"notes": ["Within 1.5 eV of the Fermi level the density of states, per eV and atom and averaged over about 0.1 eV, is highest (0.35) at −1.40 eV. Within 1.5 eV of the Fermi level it is lowest (0.22) at −0.95 eV.", "The rest of the states lies in shells that aren't named, such as most elements' outer s, or in no orbital, as between the atoms. At the Fermi level it is so large that the named shells are a poor description. Most metals' empty p shells aren't projected on, so their neighbours' counts and shares take in part of that weight."]}, "run_times": {"this_property": ["Our DFT code, r²SCAN single point with density of states (10 atoms, 648 k-points, 3,840-point k-mesh for the density of states): 74 s on 16 vCPUs (Intel Xeon)."]}}